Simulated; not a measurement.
{"formula": "SrTeSe2", "space_group": "Pm", "property": "point defect", "of": {"defect": "Se vacancy", "site": ["Se", "2c", -0.0094, 0.25, 0.6492]}, "method": {"name": "r²SCAN+rVV10 supercell at one k-point, searched from several starting structures in PBEsol, corrected for its size, and set against HSE06's band edges", "program": "VASP 6.6.1, with our DFT code for the band edges and the permittivity, and pydefect 0.10.1 for the correction", "known_error": "Seven anion vacancies' levels were 0.6 eV from measured ones on average; formation energies were 0.5 eV off for Schottky and Frenkel pairs, nearly all in halides, and a like calculation of neutral oxygen vacancies was 0.8 eV off."}, "notes": ["Charges from +2 to −2 were calculated, in a supercell of 48 atoms whose images lie 11.5 Å apart. There, at one mean-value k-point, away from Γ, VASP relaxed 18 defect structures with PBEsol, and then, with r²SCAN+rVV10, the best at each charge that the defect held. A relaxation stops, often at its first step in the second functional, once it is predicted to gain under 4 meV more in the first or 8 meV in the second, and that gain is counted. One that runs out of steps may have up to 50 meV left. The size correction (after Kumagai and Oba) uses a static permittivity of 9 to 41 by axis. Of two sites it is on the one that is lowest at a charge of 0, by 0.69 eV in PBEsol. Its other charges were started only there, and on another site its levels may differ.", "The remaining notes are on the crystal's structure and ground state.", "Without spin–orbit coupling, a narrow gap in r²SCAN+rVV10 of a compound of Sb, Te, Hg or Tl can be too wide as well as too narrow.", "With spin–orbit coupling a gap in r²SCAN+rVV10 is usually too narrow, so it needn't be nearer the real one than the gap without."], "caution": "Some of these results are doubtful; see the notes after them.", "values": {"host_band_gap_eV": 0.94, "stable_charges": [2, 0, -2], "further_charges_may_be_stable": true, "transition_levels": [{"charges": "+2/0", "above_valence_band_eV": 0.04, "below_conduction_band_eV": 0.9}, {"charges": "0/-2", "above_valence_band_eV": 0.64, "below_conduction_band_eV": 0.3}], "formation_energy_with_fermi_level_at_valence_band_top_eV": {"+2": 1.05, "0": 1.14, "-2": 2.41}, "formation_energy_with_fermi_level_in_mid_gap_eV": 1.14, "growth_for_these_energies": {"favours_the_defect": "most", "chemical_potentials_from_elements_at_0_K_eV": {"Se": -0.09}, "in_equilibrium_with": ["the phases into which the crystal would decompose, in its place", "elemental Te", "solid SrSe from the Materials Project", "solid SrTeSe₃ (structure by analogy)"]}}, "structure": {"cell": {"a": 4.434, "b": 7.746, "c": 7.077, "beta": 92.34}, "sites": [["Sr", "1a", 0, 0, 0], ["Sr", "1b", 0.0126, 0.5, 0.3013], ["Te", "1a", 0.2559, 0, 0.4734], ["Te", "1b", 0.3258, 0.5, 0.8731], ["Se", "2c", -0.0094, 0.25, 0.6492], ["Se", "2c", 0.5133, 0.2546, 0.1405]], "relaxed_in": "r²SCAN+rVV10", "starting_structure": "a calculated one from the Alexandria database"}, "ground_state": {"method": "r²SCAN+rVV10", "program": "our DFT code", "energy_above_hull_meV_per_atom": 56, "magnetic_order": "none"}, "notes_on_the_results": {"notes": ["Aligned by the mean electrostatic potential, HSE06's valence-band top lies 0.21 eV below r²SCAN+rVV10's, and its conduction-band bottom 0.14 eV above r²SCAN+rVV10's, whose gap is 0.59 eV with the supercell's settings. These values leave out spin–orbit coupling, which narrows the ground state's gap by 0.12 eV. Unless it is said below, a deep level stays put while those edges move, so its depth changes by that edge's shift.", "The level (+2/0) takes more than one electron at once, and there the charge +1 lies at most 0.04 eV higher (which is what a free hole adds to the charge of 0), so the size of any negative U isn't known. The level (0/−2) is where those two charges cross, but the charge −1 may be stable between them, since its hole might trap itself in so polar a crystal, and no distortion that would trap it was calculated. The charge of 0 may not be stable at all, since the state at a charge of −1 may lie lower.", "At a charge of 0, its 2 nearest Te (at first 2.61 to 2.88 Å away) move by up to 0.3 Å inwards, and its 2 nearest Sr (at first 3.14 Å away) move about 0.05 Å outwards. At a charge of +2, its 2 nearest Te (at first 2.61 to 2.88 Å away) move by 0.1 to 0.4 Å outwards, and its 2 nearest Sr (at first 3.14 Å away) move about 0.1 Å outwards. At a charge of −2, one Te atom nearby moves 1.1 Å, and then has 1 Se at 2.63 Å, while one other Te atom moves 1.0 Å towards the site.", "These energies put the crystal 56 meV per atom above its competing phases of other formulas, so it is taken as level with them, which narrows the chemical potentials' range or fixes them.", "That near the valence-band top, and at so high a charge, (+2/0) may not lie in the gap at all, given the error of the correction for the cell's size.", "These further numbers aren't settled. A state at a charge of −1 isn't counted, since a carrier might trap itself more deeply. If it is counted, then by r²SCAN+rVV10's own states, at +2, +1, 0, −1 and −2, the metastable (−1/−2) lies 0.43 eV below the conduction-band bottom.", "No growth is in equilibrium with so unstable a crystal. Its own atoms' chemical potentials are on average 0.06 eV higher than those that are used, and one element's may be many times that, which would shift the formation energies, but not the levels.", "The level (+2/0) lies inside r²SCAN's own valence band, and would leave the gap if it moved with that edge to HSE06's. Only the nearest neighbours are listed, so longer bonds may be left out."]}, "run_times": {"this_property": ["Our DFT code, r²SCAN single point, 2 runs (8 atoms): 14 s (45 k-points) and 21 s (168 k-points) on 4 vCPUs (AMD EPYC).", "Our DFT code, r²SCAN single point with band energies (8 atoms, 90 k-points, bands at 176 k-points): 17 s on 16 vCPUs (AMD EPYC).", "Our DFT code, r²SCAN single point with band energies, 2 runs (8 atoms, 90 k-points): 19 s (bands at 20 k-points) and 25 s (bands at 30 k-points) on 4 vCPUs (AMD EPYC).", "Our DFT code, HSE06 single point with band energies (8 atoms, 72 k-points, bands at 4 k-points): 2.3 min on 16 vCPUs (AMD EPYC).", "Our DFT code, r²SCAN single point with band energies (8 atoms, 84 k-points, bands at 4 k-points): 17 s on 4 vCPUs (Intel Xeon).", "Our DFT code, r²SCAN DFPT Γ-point phonons, permittivity and Born charges with their ground state (8 atoms, 90 k-points, 420-point k-mesh for the density and further k-points of its own for the field's response): 90 s on 16 vCPUs (AMD EPYC).", "pydefect, finite-size charge corrections, 17 runs: 2 s each on 4 vCPUs (AMD EPYC), summing to 34 s.", "Its runs, timed or not, include those on the perfect crystal, and any on an element, but not those behind its hull of competing phases."]}}